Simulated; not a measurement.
{"formula": "C5H4BrCl2CuN", "space_group": "C2/c", "property": "Bader charges", "method": {"name": "r²SCAN+rVV10, with Bader's analysis of the density", "program": "our DFT code", "known_error": "In our tests on over 100 crystals, our DFT code's and VASP's mean charges of an element differed by 0.01 e in the median, and by about 0.3 e at most, in perchlorates, where our DFT code's match a calculation with all the electrons."}, "notes": ["Sites are numbered by element in the order of the structure's list, and are given only where an element's atoms differ by 0.05 e or more.", "A Bader charge is not an oxidation state: in a salt it's usually smaller, and in an alloy it also counts how the atoms share the space.", "Our own script averages the atoms' charges, and gives any maximum of the density on a bond between two like atoms of a non-metal or metalloid to those atoms.", "The remaining notes are on the crystal's structure and ground state.", "r²SCAN binds monovalent Cu in halides too weakly against divalent Cu and the metal, by 0.3 to 0.5 eV for each Cu atom in our tests against measurement. So it makes the real CuCl, CuBr and CuI unstable, and halides with less Cu too stable.", "Without a U, the gap in r²SCAN+rVV10 of a compound with moments on an open d shell can be several times too narrow.", "r²SCAN+rVV10 can choose the wrong magnetic order, or give one to a crystal that really has none."], "values": {"mean_charges_e": {"N": -1.31, "H": 0.12, "Cu": 1.03, "C": 0.2, "Br": -0.02, "Cl": -0.59}, "charges_of_unlike_sites_e": {"C1": 0.49, "C2": 0.0, "C3": 0.5, "C4": -0.02, "C5": 0.02, "Cl1": -0.56, "Cl2": -0.56, "Cl3": -0.62}, "mean_basin_volumes_Å3": {"N": 12.1, "H": 6.2, "Cu": 11.1, "C": 10.6, "Br": 36.1, "Cl": 30.3}}, "structure": {"cell": {"a": 15.615, "b": 9.003, "c": 11.999, "beta": 102.51}, "sites": [["N", "8f", 0.1045, 0.248, 0.0682], ["H", "8f", -0.0033, 0.2037, 0.9403], ["H", "8f", 0.0676, -0.01, 0.8618], ["H", "8f", 0.2238, 0.0722, 0.4523], ["H", "8f", 0.199, 0.4216, 0.8817], ["Cu", "8f", 0.0438, 0.4149, 0.1303], ["C", "8f", 0.0632, 0.1691, 0.9772], ["C", "8f", 0.1033, 0.0521, 0.9344], ["C", "8f", 0.1866, 0.2117, 0.1174], ["C", "8f", 0.1896, 0.0169, 0.985], ["C", "8f", 0.2331, 0.0994, 0.0779], ["Br", "8f", 0.2398, 0.3204, 0.2485], ["Cl", "4e", 0, 0.2432, 0.25], ["Cl", "4e", 0, 0.5867, 0.25], ["Cl", "8f", 0.1006, 0.413, 0.528]], "relaxed_in": "r²SCAN+rVV10", "starting_structure": "a measured one from the Crystallography Open Database"}, "ground_state": {"method": "r²SCAN+rVV10", "program": "our DFT code", "energy_above_hull_meV_per_atom": 272, "magnetic_order": "antiferromagnetic"}, "notes_on_the_results": {"notes": ["The basins leave out 4% of the cell, where the density is under 0.001 electrons per bohr³."]}, "run_times": {"this_property": ["Our DFT code, r²SCAN+rVV10 single point with Bader charges (56 atoms, 48 k-points, spin-polarised): 2.7 min on 16 vCPUs (AMD EPYC)."]}}